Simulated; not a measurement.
{"formula": "FeSn2(BO3)2", "space_group": "C2/m", "property": "magnetic ordering temperature, exchange couplings and magnons", "method": {"name": "r²SCAN+U+rVV10 (U = 2.5 eV on Fe) fit to collinear orders' energies, with a classical Monte Carlo", "program": "The DFT code and UppASD 6.0.2", "known_error": "On oxides and fluorides with a U it was mostly too low, and came within a quarter of the measured ordering temperature for 7 of 9 in our first test but only 1 of 11 in a second, where it gave 0.1 to 2 times the measured one, and it was far too high for a ferromagnetic iodide."}, "notes": ["These values belong to the calculated collinear order, which may well not be the real one, and another order would have others.", "The couplings are from the energies of collinear orders, with the relaxed crystal held. 10 runs were made, in cells of up to 22 atoms. The k-meshes have 32 to 40 points.", "The model leaves out anisotropy, which can hold a collinear order against a small gain.", "The Curie–Weiss temperature is much rougher than an ordering temperature, and can have the wrong sign where couplings compete.", "A coupling's neighbours are the number of such pairs that an atom of its first site has, on average.", "With the same couplings, quantum spins S would have mean-field and Curie–Weiss temperatures (S + 1)/S times as large as these classical ones.", "With a U the couplings and magnons may still be too strong. Classical spins order too low, which can hide that in the temperature.", "The values leave out spin–orbit coupling.", "The remaining notes are on the crystal's structure and ground state.", "In our tests on oxides, the gap in r²SCAN with a U missed measured ones by 0.5 eV on average, and was about as often too wide as too narrow.", "r²SCAN+U+rVV10 can choose the wrong magnetic order, or give one to a crystal that really has none."], "caution": "Some of these results are doubtful; see the notes after them.", "structure": {"cell": {"a": 8.021, "b": 5.64, "c": 6.283, "beta": 96.93}, "sites": [["Fe", "2a", 0, 0, 0], ["Sn", "4i", 0.2901, 0, 0.6714], ["B", "4i", 0.3982, 0, 0.1517], ["O", "4i", 0.2568, 0, 0.0064], ["O", "8j", -0.0192, 0.2938, 0.2241]], "relaxed_in": "r²SCAN+U+rVV10 (U = 2.5 eV on Fe)", "starting_structure": "a calculated one from the Open Quantum Materials Database"}, "values": {"neel_temperature_K": null, "mean_field_temperature_K": 16, "curie_weiss_temperature_K": -20, "model_keeps_the_order": false, "magnon_bandwidth_meV": null, "mean_spins_with_what_they_induce_μB": {"Fe": 4.0}, "chief_couplings": [{"pair": "Fe–Fe", "distance_Å": 4.9, "neighbours": 4, "spins": "half opposed", "J_meV": -0.22}, {"pair": "Fe–Fe", "distance_Å": 5.64, "neighbours": 2, "spins": "opposed", "J_meV": -2.08}, {"pair": "Fe–Fe", "distance_Å": 6.28, "neighbours": 2, "spins": "opposed", "J_meV": -0.04}, {"pair": "Fe–Fe", "distance_Å": 7.58, "neighbours": 4, "spins": "half opposed", "J_meV": 0.01}, {"pair": "Fe–Fe", "distance_Å": 8.44, "neighbours": 4, "spins": "parallel", "J_meV": 0.0}]}, "ground_state": {"method": "r²SCAN+U+rVV10", "program": "dft", "energy_above_hull_meV_per_atom": 152, "magnetic_order": "antiferromagnetic"}, "notes_on_the_results": {"notes": ["They are fitted to E = −Σ J e·e over pairs of unit vectors, so a positive J favours parallel spins. There are 5 couplings, out to 8.4 Å, which take in those of longer bonds. The fit has no separate term for 2 bonds within that reach. They have as many terms as there are energies, so nothing tests the fit.", "All of one atom's couplings add up to: Fe +4.24 meV. In such a sum each counts as positive where it favours this order. In the model, parallel spins lie 4.6 meV per spin above this order, with the structure held.", "Cooled in UppASD, the model ends in a spiral or canted state, 0.01 meV per spin below this order. That gain is 0.3% of the cooled state's energy. In that state the Fe–Fe pairs at 4.90 Å that are parallel in this order have a mean cosine of +0.17, and the Fe–Fe pairs at 4.90 Å that are opposed in this order have a mean cosine of −0.34.", "In a classical Monte Carlo (UppASD) the cooled state orders at 2.8 K, against 16 K in mean field. Since that state isn't the collinear order that was calculated, only the mean-field figure, which is nearly the same for both, is given as a value. Many other orders have almost the same energy, and the order in which the simulated sample began may only be frozen in, so the Monte Carlo's figure is an upper bound.", "The remaining notes are on the crystal's structure and ground state.", "The crystal's relaxation moved far from the starting structure."]}, "run_times": {"this_property": ["r²SCAN+U+rVV10 single point, 10 runs (22 atoms, spin-polarised): from 8 s (32 k-points) to 14 s (40 k-points) on 16 vCPUs (AMD EPYC), summing to 1.9 min.", "UppASD, classical Heisenberg Monte Carlo temperature scan with the model's ground state and spin waves (2 spins and 16 couplings per cell, supercells of some thousands of spins): 69 s on 16 vCPUs (Intel Xeon).", "Together these used 49 vCPU-minutes."]}}